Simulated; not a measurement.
{"formula": "Nb5W4", "space_group": "I4/mmm", "property": "Bader charges", "method": {"name": "r²SCAN, with Bader's analysis of the density", "program": "our DFT code", "known_error": "In our tests on over 100 crystals, our DFT code's and VASP's mean charges of an element differed by 0.01 e in the median, and by about 0.3 e at most, in perchlorates, where our DFT code's match a calculation with all the electrons."}, "notes": ["Sites are numbered by element in the order of the structure's list, and are given only where an element's atoms differ by 0.05 e or more.", "A Bader charge is not an oxidation state: in a salt it's usually smaller, and in an alloy it also counts how the atoms share the space.", "Our own script averages the atoms' charges, and gives any maximum of the density on a bond between two like atoms of a non-metal or metalloid to those atoms.", "Electrons between the atoms, as in an electride, count as an atom's unless the density has a maximum there.", "The values leave out spin–orbit coupling."], "structure": {"cell": {"a": 9.732, "c": 3.221}, "sites": [["Nb", "2a", 0, 0, 0], ["Nb", "8i", 0.3278, 0, 0], ["W", "8h", 0.3311, 0.3311, 0]], "relaxed_in": "r²SCAN", "starting_structure": "a calculated one from the Alexandria database"}, "values": {"mean_charges_e": {"Nb": 0.47, "W": -0.59}, "charges_of_unlike_sites_e": {"Nb1": 0.67, "Nb2": 0.42}, "mean_basin_volumes_Å3": {"Nb": 15.4, "W": 18.9}}, "ground_state": {"method": "r²SCAN", "program": "our DFT code", "energy_above_hull_meV_per_atom": 14, "magnetic_order": "none"}, "run_times": {"this_property": ["Our DFT code, r²SCAN single point with Bader charges (9 atoms, 648 k-points): 31 s on 4 vCPUs (AMD EPYC)."]}}